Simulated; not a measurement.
{"formula": "YMo6S8", "space_group": "R-3", "property": "core-level shift in X-ray photoemission", "of": {"line": "S 2p", "reference": "2H-TaS₂, in space group 194"}, "method": {"name": "r²SCAN without spin–orbit coupling, with a core electron lifted to the Fermi level on one atom in a supercell of 30 atoms, and the valence electrons relaxed (ΔSCF). Our own script subtracts the reference crystal's result", "program": "VASP 6.6.1", "known_error": "In our tests on 43 lines of metals it missed the measured shifts by 0.3 eV on average, and Pd's and Pt's in intermetallics were about 0.6 too high."}, "notes": ["The sites of S are numbered as the structure lists them, and a value without a site is the mean over its atoms.", "A positive shift is a higher binding energy than the reference's. The initial-state part is from the level's depth in the ground state, and the screening part is positive where the hole is screened less well than in the reference. Satellites, vibrations and surfaces are left out.", "The level's depth is from the crystal's own cell, and the screening part from two runs of the supercell with the same settings, with the hole and without. There the hole's atom is a species of its own, and the others may have softer PAW files.", "The reference was calculated at its measured structure."], "structure": {"cell": {"a": 9.141, "c": 11.316}, "sites": [["Y", "3a", 0, 0, 0], ["Mo", "18f", 0.0177, 0.1753, 0.4023], ["S", "6c", 0, 0, 0.2382], ["S", "18f", 0.0013, 0.622, 0.7488]], "relaxed_in": "r²SCAN", "starting_structure": "a calculated one from the Materials Project"}, "values": {"binding_energy_from_the_fermi_level_eV": 161.5, "binding_energy_shift_eV": 0.69, "initial_state_part_eV": 0.59, "screening_part_eV": 0.09, "binding_energy_from_the_fermi_level_by_site_eV": {"S1": 161.26, "S2": 161.58}, "binding_energy_shift_by_site_eV": {"S1": 0.45, "S2": 0.77}, "initial_state_part_by_site_eV": {"S1": 0.32, "S2": 0.68}, "screening_part_by_site_eV": {"S1": 0.12, "S2": 0.09}, "counted_from": "the Fermi level", "reference_counted_from": "the Fermi level"}, "ground_state": {"method": "r²SCAN", "program": "our DFT code", "energy_above_hull_meV_per_atom": 0, "magnetic_order": "none"}, "notes_on_the_results": {"notes": ["The remaining notes are on the crystal's structure and ground state.", "The ground state's Fermi level lies about 0.2 eV below a gap of about 1.1 eV, with 1 hole between them for every 15 atoms."]}, "run_times": {"this_property": ["VASP, r²SCAN ground state with its core levels, 2 runs: 26 s (6 atoms, 900 k-points) and 4.4 min (15 atoms, 432 k-points) on 16 vCPUs (Intel Xeon).", "VASP, r²SCAN ΔSCF core-level binding energy from a ground state and a core-hole run, 3 runs: from 4.3 min (30 atoms, 50 k-points) to 13 min (54 atoms, 48 k-points) on 16 vCPUs, summing to 26 min.", "Together these used 8.2 vCPU-hours.", "Its runs, timed or not, include those on its reference."]}}